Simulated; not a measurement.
{"formula": "Y2Au6Zn", "space_group": "P-3m1", "property": "Mössbauer parameters", "of": {"nucleus": "197Au"}, "method": {"name": "r²SCAN", "program": "dft", "known_error": "Those of linear gold(I) were 11 to 38% too small, and those of square-planar gold(III) up to 1.9 mm/s off, most of all where the measured one is near zero."}, "notes": ["Spin–orbit coupling is left out, which can move the gradients at and beside Au. In our tests it moved some heavy elements' by next to nothing, and Bi's in Bi₂Se₃ by over half.", "The line was fitted to shifts from −1.47 to +2.45 mm/s, so one outside that range may be further off."], "structure": {"cell": {"a": 6.223, "c": 5.364}, "sites": [["Y", "2d", "1/3", "2/3", 0.1783], ["Au", "6i", 0.1816, 0.8184, 0.6931], ["Zn", "1a", 0, 0, 0]], "relaxed_in": "r²SCAN", "starting_structure": "a calculated one from the Alexandria database"}, "values": {"sites": {"Au": {"isomer_shift_mm_per_s": null, "quadrupole_splitting_mm_per_s": -0.86, "Vzz_1e21_V_per_m2": -8.06, "asymmetry": 0.14, "Vzz_axis": "at right angles to c"}}}, "ground_state": {"method": "r²SCAN", "program": "dft", "energy_above_hull_meV_per_atom": 67, "magnetic_order": "none"}, "notes_on_the_results": {"notes": ["The parameters are for atoms at rest. Velocities are for the γ ray of 77.3 keV. The splitting has the sign of eQVzz, for the ground level's tabulated quadrupole moment Q of +547 mb (Stone, IAEA, INDC(NDS)-0833, 2021).", "At Au the isomer shift comes out as +3.91 mm/s.", "By Löwdin's projections in the DFT code, Au's d orbitals hold 9.71 electrons, and dxy + dx²−y² − (dxz + dyz)/2 − dz² is −0.02, with z along the axis of Vzz. These counts move charge from anions to cations, so they compare only between sites with like neighbours, and to about 0.03 electron. A positive imbalance makes Vzz more positive, but uneven p orbitals, which aren't counted, often outweigh it.", "The isomer shift is against a source in Pt, from the density at the nucleus by a straight line that is fitted to the measured shifts of 12 sites. It misses those by nearly a fifth of their range, so the shift isn't given as a value."]}, "run_times": {"this_property": ["r²SCAN single point with electric field gradients (9 atoms, 2,535 k-points): 90 s on 4 vCPUs (Intel Xeon).", "r²SCAN single point with electric field gradients on a coarser k-mesh as a check (9 atoms, 1,200 k-points): 48 s on 4 vCPUs (Intel Xeon).", "r²SCAN single point (9 atoms, 576 k-points): 41 s on 4 vCPUs (Intel Xeon).", "Together these used 12 vCPU-minutes."]}}